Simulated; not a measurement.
{"material": "amorphous Ge₁₆Sb₁₀As₆S₆₈", "family": "infrared chalcogenide glasses", "design": {"base": "S", "second": "Sb", "second_percent": 10, "third": "As", "third_percent": 6, "fourth": "Ge", "fourth_percent": 16}, "nominal_atomic_percent": {"As": 6.0, "Ge": 16.0, "S": 68.0, "Sb": 10.0}, "method": "A learned potential (a NEP) cooled 6 melts of about 100 atoms (starting temperature 1200 K) at 0.7 K/ps, under 0.3 GPa, and another, PET-MAD, annealed them. r²SCAN+rVV10 then relaxed each glass's atoms and volume at 0 K. The melts were cooled under a load, which was chosen to bring six trial glasses near their measured densities. So fast a quench leaves more disorder than a real glass has, and the composition may really crystallise or unmix. VASP then calculated the cells in r²SCAN+rVV10 at one k-point, without spin. A learned potential proposes how the ions follow a strain or a field, and directions in which it slides are pinned. That can leave one cell's modulus a fifth too high. The moduli are Voigt's averages, an upper bound. Neighbours are counted within 0.4 Å of the sum of their covalent radii but not across four-membered rings, and their means are over the atoms. The mean bond length averages each kind of bond's median. The formation energy is from the elements' crystals and molecules, with no correction. The electrons' responses are plain r²SCAN's. The spectrum is of independent electrons on a finer mesh, with the empty bands raised by HSE06's shift. Tauc's line is fitted where α is 100,000 to 400,000 per cm. The index is at 1550 nm, from that spectrum alone. The index leaves out the defects' absorption, below the Tauc gap or under 0.25 eV in r²SCAN. A nearly gapless cell's index can be a fifth from the others'.", "check_against_measurements": {"summary": "Against measurements on chalcogenide films and glasses, this method's mean error, and its root-mean-square error in a change, were: density 3% low and 4% (32 cases, and 1 with no value); Young's modulus 14% low and 20% (32 cases); index 7% high and 11% (18 cases); dielectric constant κ 4% high and 24% (8 cases, and 2 with no value); Tauc gap 22% low and 29% (27 cases). Over amorphous materials of all sorts, they were 1% high and 2% for 50 bond lengths, and 1% high and 13% for 53 coordination numbers. Between like materials the Tauc gap did no better than predicting no change. There were too few cases to judge dielectric constant κ. No formation energy or thermal conductivity was compared.", "properties": {"density": {"bar": "met", "least_change_taken_as_resolved": "10%"}, "Young's modulus": {"bar": "missed, with an error in a change of 20%, against a bar of 13% and 44% for predicting no change", "least_change_taken_as_resolved": "22%"}, "refractive index": {"bar": "missed, with an error in a change of 11%, against a bar of 3.5% and 22% for predicting no change", "least_change_taken_as_resolved": "13%"}, "mean bond length": {"bar": "missed, with an error in a change of 2.7% among films, against a bar of 2% and 22% for predicting no change", "least_change_taken_as_resolved": "4%"}, "mean coordination number": {"bar": "missed, with an error in a change of 13% (15% among films), against a bar of 10% and 69% for predicting no change", "least_change_taken_as_resolved": "17%"}}, "failed": {"Tauc gap, between like materials": "an error in a change of 29%, against a bar of 9% and 24% for predicting no change"}}, "remarks": ["Tauc's line is fitted to the cells' mean r²SCAN spectrum of independent electrons, raised by that much, where α is 100,000 to 400,000 cm⁻¹."], "density_g_per_cm3": {"mean": 2.978, "standard_error": 0.013, "cells": 6}, "youngs_modulus_gpa": {"mean": 14.005, "standard_error": 0.451, "cells": 6}, "refractive_index": {"mean": 2.227, "standard_error": 0.004, "cells": 4}, "static_dielectric_constant": {"mean": 7.873, "standard_error": 0.103, "cells": 3}, "tauc_gap_ev": {"mean": 2.387, "standard_error": 0.07, "cells": 4}, "mean_coordination": {"mean": 2.503, "standard_error": 0.008, "cells": 6}, "mean_bond_length_angstrom": {"mean": 2.289, "standard_error": 0.002, "cells": 6}, "formation_energy_ev_per_atom": {"mean": -0.187, "standard_error": 0.002, "cells": 6}, "neighbours": {"As": {"S": {"number": 3.0, "median_distance_angstrom": 2.287}}, "Ge": {"S": {"number": 4.01, "median_distance_angstrom": 2.234}}, "S": {"As": {"number": 0.265, "median_distance_angstrom": 2.287}, "Ge": {"number": 0.944, "median_distance_angstrom": 2.234}, "S": {"number": 0.324, "median_distance_angstrom": 2.049}, "Sb": {"number": 0.471, "median_distance_angstrom": 2.482}}, "Sb": {"S": {"number": 3.2, "median_distance_angstrom": 2.482}}}, "spectrum": {"note": "Near and below the gap it includes the defect states that so fast a quench leaves.", "photon_energy_ev": [1.4, 1.9, 2.4, 2.9, 3.4, 3.9, 4.4, 4.9, 5.4], "epsilon_2": [0.216, 0.436, 0.351, 0.691, 2.254, 3.838, 5.199, 5.94, 6.185]}, "notes_on_the_results": {"remarks": ["Cell 3 gave no response to a field. Its Born charges missed their sum rule by over 0.1 e an atom, as a stalled run's can, and it is left out.", "HSE06's highest filled and lowest empty levels at Γ, which may be a defect's, lie 2.33, 1.19, 1.14, 0.88 eV apart in the cells. It puts the six levels on each side of the gap 0.66 eV further apart, on average, than r²SCAN does.", "The cells' own indices are 2.230, 2.238, 2.220, 2.221, and those cells' mean density is 2.975 g/cm³."]}, "run_times": ["melt and quench on a learned NEP in LAMMPS, and an anneal on PET-MAD-S 1.6, 6 runs (100 atoms): 687 to 743 s each on 4 vCPUs (Intel Xeon).", "r²SCAN+rVV10 relaxation in VASP, 6 runs (100 atoms): 503 to 1,958 s each on 16 vCPUs (Intel Xeon).", "r²SCAN response to a field in VASP, 4 runs (100 atoms): 974 to 2,862 s each on 16 vCPUs (AMD EPYC, Intel Xeon).", "r²SCAN+rVV10 force constants in VASP, 3 runs (100 atoms): 536 to 934 s each on 16 vCPUs (AMD EPYC, Intel Xeon).", "r²SCAN+rVV10 elastic constants in VASP, 6 runs (100 atoms): 620 to 1,100 s each on 16 vCPUs (AMD EPYC, Intel Xeon).", "HSE06 levels in VASP, 4 runs (100 atoms): 134 to 323 s each on 16 vCPUs (AMD EPYC, Intel Xeon).", "r²SCAN optical spectrum in VASP, 4 runs (100 atoms): 439 to 765 s each on 16 vCPUs (AMD EPYC, Intel Xeon)."]}